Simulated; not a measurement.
{"formula": "KAg2PS4", "space_group": "I-42m", "property": "a calculation that gave no result", "of": "the paramagnet's gap, local moments and mass enhancement, from its d electrons' repulsion", "method": {"name": "DFT+DMFT, starting from the crystal as relaxed in r²SCAN", "program": "Quantum ESPRESSO 7.5", "settings": {"double_counting": "fixed", "kelvin": 600, "anion_u": true}, "in_general": "Dynamical mean-field theory solves open d shells' density–density repulsion by quantum Monte Carlo, without magnetic order, spin–orbit coupling or correlations between atoms. It starts from DFT, with a fixed U lowering anions' p levels. U is from linear response (±0.5 eV), and J 70% of the atom's. Gaps are mostly within 1 eV of measurement (Fe₂O₃'s is nearly doubled), γ within about threefold. Some Mott insulators stay metallic. Its bands are r²SCAN's, or PBEsol's if that loop fails, lets a d count run away or loses a high spin. In our tests its gaps on r²SCAN's and PBEsol's bands differed by up to about 0.8 eV, either way. On r²SCAN's its γ was lower in 9 of 10 metals, typically by 15%, and so further below measurement in 8. On r²SCAN's bands over a third of the high-spin oxides of Mn, Fe and Co didn't settle, and so got no values. On PBEsol's, the fluoride MnF₂'s gap is 2 to 4 eV too narrow. Quantum ESPRESSO gives the bands and U. TRIQS gives the orbitals and lattice sums, and w2dynamics the Monte Carlo, which TRIQS repeats. Our own scripts run the loop, fit the self-energy, and derive gaps, masses and γ."}, "notes": ["Its times may leave out other runs that it had begun."], "structure": {"cell": {"a": 6.632, "c": 8.247}, "sites": [["K", "2a", 0, 0, 0], ["Ag", "4d", 0, 0.5, 0.25], ["P", "2b", 0, 0, 0.5], ["S", "8i", 0.1813, 0.1813, 0.3601]], "relaxed_in": "r²SCAN", "starting_structure": "a measured one from the Crystallography Open Database"}, "notes_on_the_results": {"notes": ["In PBEsol without spin, the d shell of Ag has under 0.25 states in the nearest 1.5 eV of the filled bands or of the empty ones. That is this method's cut-off, so it finds no open shell to correlate."]}, "run_times": {"this_calculation": ["Quantum ESPRESSO, PBEsol ground state with its orbital projections (8 atoms): 30 s on 16 vCPUs (AMD EPYC)."]}}